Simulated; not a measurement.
{"material": "amorphous SiO₂/largely crystalline HfO₂ with an oxide layer of 50% Ga and 50% Sc, at 3.6×10¹⁴ cations/cm²", "family": "thinner and thicker dipole layers between amorphous silica and largely crystalline hafnia", "design": {"dopant": "Sc", "codopant": "Ga", "share": 50, "cations": 4}, "added_cations_1e14_per_cm2": {"Ga": 1.81, "Sc": 1.81}, "method": "Learned potentials made this structure. NEP89 quenched the two films, and PET-MAD relaxed them, and then, with every mass set to 25 u, melted the middle of the stack at 5000 K, held it at 3200 K for 4.5 ps, cooled it to 1400 K in 9 ps and then to 100 K, and relaxed it. r²SCAN at 500 eV (PAW, Γ point, dipole correction) then relaxed it for up to 12 steps, towards 0.12 eV/Å. Atoms tagged 0 stayed where the potentials put them, and those tagged 2 moved as one body. The undoped stacks' and crystalline oxides' values were calculated beforehand in the DFT code, with the same PAW files. A threshold shift is the vacuum step of a blank, which is the same stack with a layer of HfO₂, less this stack's. The blank's layer has as many cations as this one. What HSE06 adds to the blank is taken from a blank with eight. No cell was tested for whether bonds still join the silica to the hafnia.", "check_against_measurements": "At this dose the method failed its check. With La, Al and Y, mean shifts from the blank were 0.165 V off, where predicting no shift gives 0.166, though the three came out in the measured order. From the stack with no layer, which wasn't the check's zero, they were 0.05 V off. The measured values were interpolated or scaled from other doses, and the other elements and quantities are unchecked at this one. No measured shift was compared for Ga. Measured with Sc alone, in other stacks: −0.05 V for a whole film of its oxide, with fixed charge taken out (Adachi et al., ECS Transactions 11(4), 157, 2007).", "limits": "There is no silicon channel, gate metal or fixed charge, and the layer was put at the interface by hand. The potentials have no explicit long-range electrostatics. PET-MAD's energies favour large dipoles more than r²SCAN's do, so it probably exaggerates differences between layers. The slab's free faces can set its gap. The melt's height is fixed by an assumed volume for each oxide, which the added thickness mostly repeats.", "note": "This is one small glass. Its step scatters from glass to glass by 0.6 to 1.2 V, depending on the layer, so only the mean of many is a prediction. A state's shares are as the DFT code divides it among the atoms, and another division would give other shares.", "zero_of_the_shifts": "The blank only adds HfO₂ to HfO₂, which should shift nothing, yet its vacuum step lies 0.21 ± 0.05 V from that of the stack with no layer, for an unknown cause. So the zero of these shifts is unsure by about that much, and those from the blank were mostly more negative than the measured ones. This layer's mean shift is negative from the blank and positive from the stack with no layer, so the calculation doesn't show which way it moves a threshold.", "threshold_shift_of_all_cells_V": {"mean": -0.055, "standard_error": 0.077, "cells": 127, "mean_from_the_stack_with_no_layer": 0.153}, "r2SCAN": {"vacuum_step_hafnia_less_silica_eV": -2.384, "slab_gap_eV": 3.393, "highest_filled_state_shares": {"O": 0.95, "Si": 0.03, "Hf": 0.01, "Sc": 0.0, "Ga": 0.0}, "lowest_empty_state_shares": {"O": 0.4, "Si": 0.0, "Hf": 0.6, "Sc": 0.0, "Ga": 0.0}, "threshold_shift_V": 0.393, "largest_force_left_eV_per_angstrom": 0.102, "dopants": {"Ga": {"effective_coordination_number": 4.4, "oxygen_bond_angstrom": 1.882, "share_of_its_oxygens_on_Si": 0.44, "share_of_its_oxygens_on_Hf": 0.78}, "Sc": {"effective_coordination_number": 5.03, "oxygen_bond_angstrom": 2.083, "share_of_its_oxygens_on_Si": 0.1, "share_of_its_oxygens_on_Hf": 1.0}}, "Si_O_Si_bridges": 41, "oxygens_on_one_Si": 15, "O_O_bonds": 0}, "structure_from_the_learned_potentials": {"cell_angstrom": [10.5, 10.5, 27.0], "elements": "O O O Si O O O Si Si Si O O O O Si O O O O O O O O O O Si Si O O O Si Si O Si O O Si O O O Si Si Si O Si O O Si O O O O O O O O Si O Si O O Si Si O Si O Si Si O Si O O O Hf O O Hf O O Hf O O O Hf O O Hf Hf Hf O O Hf Hf O O O Hf Hf O O O O O O O Hf O Hf Hf Hf O O O O O O O Hf O O Hf O O Hf O Hf O O O Hf Hf O Hf O O O O O O O O Hf Hf O O O O Sc O Sc Ga O O Ga", "tags": "1001110110101101100000101001101011100010000010100111001000101100001101112212211111121222211122112122221221111212122211112211211111112121122221211111111111", "positions_angstrom": [[8.55, 1.734, 14.375], [8.244, 7.063, 5.045], [1.873, 1.411, 6.864], [3.732, 3.305, 12.286], [3.729, 4.476, 13.382], [2.529, 6.313, 9.992], [1.326, 9.439, 7.133], [7.531, 6.066, 10.924], [9.734, 2.634, 9.473], [7.905, 9.722, 8.34], [5.778, 0.962, 10.714], [9.821, 8.393, 6.323], [8.034, 7.582, 11.303], [0.821, 0.406, 11.318], [4.308, 3.884, 6.253], [0.842, 1.199, 13.586], [6.132, 3.154, 9.508], [9.495, 9.501, 8.67], [7.973, 9.884, 5.129], [5.726, 4.216, 5.53], [7.394, 2.097, 5.397], [3.8, 10.243, 7.358], [9.025, 9.554, 17.713], [7.485, 3.846, 7.446], [7.496, 5.89, 9.317], [7.238, 3.66, 5.833], [0.405, 1.994, 6.613], [0.473, 2.606, 10.482], [8.485, 5.054, 11.726], [1.698, 5.361, 7.6], [5.154, 6.946, 12.399], [2.68, 9.256, 7.981], [3.963, 3.669, 10.709], [2.004, 9.851, 11.09], [8.389, 1.83, 9.975], [7.784, 0.582, 7.459], [1.443, 4.853, 6.069], [3.001, 4.612, 5.559], [4.573, 2.022, 12.987], [8.394, 4.509, 5.055], [8.338, 4.94, 8.304], [3.43, 1.327, 7.254], [1.965, 6.646, 8.539], [0.536, 7.417, 8.596], [7.155, 8.933, 11.261], [4.382, 4.26, 7.857], [9.378, 4.202, 9.276], [0.031, 8.687, 7.726], [7.431, 8.528, 7.302], [2.472, 9.723, 9.534], [3.237, 10.322, 12.092], [3.9, 7.561, 16.228], [0.649, 3.451, 5.976], [0.347, 5.81, 5.266], [7.138, 9.482, 9.732], [4.195, 2.248, 6.166], [9.213, 5.822, 5.581], [9.158, 5.789, 7.208], [6.879, 2.144, 10.545], [9.852, 1.128, 5.733], [5.571, 8.444, 11.752], [0.747, 1.96, 12.014], [8.248, 0.815, 5.905], [3.086, 7.684, 7.92], [8.273, 8.459, 5.886], [10.147, 2.132, 8.009], [2.171, 6.869, 11.472], [4.541, 3.275, 9.205], [3.798, 1.894, 8.726], [10.286, 9.074, 16.679], [7.257, 10.049, 12.398], [5.998, 5.92, 11.47], [9.176, 0.872, 19.68], [5.252, 9.709, 20.38], [7.953, 5.567, 16.697], [3.978, 2.566, 21.578], [5.451, 6.029, 20.068], [3.854, 2.1, 15.581], [9.46, 7.679, 19.254], [10.26, 1.472, 15.329], [9.86, 7.517, 16.432], [6.699, 7.708, 15.899], [4.457, 10.103, 14.395], [2.872, 7.592, 21.324], [6.288, 0.614, 16.165], [1.084, 4.242, 19.885], [5.345, 2.496, 20.038], [7.806, 0.829, 21.216], [0.414, 6.238, 19.868], [5.407, 6.616, 13.969], [1.812, 0.864, 15.858], [3.408, 5.852, 14.902], [2.632, 4.245, 21.187], [3.433, 9.547, 21.773], [9.008, 3.622, 19.399], [7.121, 6.697, 19.042], [0.013, 2.44, 20.144], [3.063, 1.262, 17.425], [6.051, 7.978, 20.869], [6.9, 5.817, 21.565], [3.838, 4.149, 19.542], [6.366, 4.215, 19.661], [1.644, 2.359, 18.305], [8.766, 9.35, 21.178], [1.177, 8.187, 20.415], [0.251, 5.663, 15.681], [10.428, 5.185, 17.799], [7.545, 0.679, 17.666], [8.905, 3.796, 17.338], [8.027, 7.451, 20.739], [6.527, 9.208, 18.013], [9.174, 2.499, 21.697], [10.184, 3.563, 15.793], [1.501, 2.575, 21.75], [1.602, 6.0, 21.629], [1.156, 0.583, 20.209], [10.184, 3.167, 12.679], [7.948, 7.587, 17.468], [2.296, 2.519, 12.386], [2.177, 4.716, 16.091], [10.263, 9.679, 19.616], [3.905, 7.619, 19.666], [1.0, 9.209, 17.782], [8.224, 3.387, 13.461], [6.189, 10.386, 21.955], [5.576, 2.962, 16.159], [10.131, 9.946, 15.397], [1.632, 6.719, 14.737], [3.834, 9.854, 17.46], [5.26, 9.233, 16.131], [5.277, 0.148, 12.436], [6.862, 4.016, 14.8], [7.938, 4.143, 21.063], [7.116, 2.745, 17.481], [6.469, 0.768, 19.651], [2.032, 6.353, 18.544], [9.301, 1.62, 17.177], [6.699, 2.582, 21.546], [9.33, 5.875, 21.075], [3.855, 0.77, 19.702], [4.057, 5.857, 21.587], [2.863, 1.047, 14.106], [2.731, 0.965, 21.348], [9.492, 5.352, 14.111], [4.949, 4.936, 16.184], [1.528, 8.342, 11.488], [1.233, 5.733, 12.071], [2.142, 4.36, 18.027], [4.674, 2.407, 17.93], [2.82, 8.032, 17.826], [6.489, 5.808, 15.427], [7.076, 2.763, 12.022], [3.549, 6.943, 12.34], [10.199, 5.067, 12.439]]}, "structure_after_r2SCAN": {"cell_angstrom": [10.5, 10.5, 27.0], "elements": "O O O Si O O O Si Si Si O O O O Si O O O O O O O O O O Si Si O O O Si Si O Si O O Si O O O Si Si Si O Si O O Si O O O O O O O O Si O Si O O Si Si O Si O Si Si O Si O O O Hf O O Hf O O Hf O O O Hf O O Hf Hf Hf O O Hf Hf O O O Hf Hf O O O O O O O Hf O Hf Hf Hf O O O O O O O Hf O O Hf O O Hf O Hf O O O Hf Hf O Hf O O O O O O O O Hf Hf O O O O Sc O Sc Ga O O Ga", "tags": "1001110110101101100000101001101011100010000010100111001000101100001101112212211111121222211122112122221221111212122211112211211111112121122221211111111111", "positions_angstrom": [[8.409, 1.62, 14.241], [8.244, 7.063, 5.045], [1.873, 1.411, 6.864], [3.637, 3.262, 12.238], [3.589, 4.444, 13.31], [2.488, 6.304, 10.005], [1.326, 9.439, 7.133], [7.359, 6.025, 10.854], [9.703, 2.639, 9.453], [7.905, 9.722, 8.34], [5.726, 0.925, 10.663], [9.821, 8.393, 6.323], [7.88, 7.513, 11.307], [0.71, 0.398, 11.228], [4.308, 3.884, 6.253], [0.703, 1.192, 13.492], [6.11, 3.16, 9.513], [9.495, 9.501, 8.67], [7.973, 9.884, 5.129], [5.726, 4.216, 5.53], [7.394, 2.097, 5.397], [3.8, 10.243, 7.358], [8.795, 9.49, 17.532], [7.485, 3.846, 7.446], [7.432, 5.895, 9.248], [7.238, 3.66, 5.833], [0.405, 1.994, 6.613], [0.474, 2.629, 10.415], [8.28, 4.975, 11.641], [1.698, 5.361, 7.6], [5.003, 6.915, 12.3], [2.68, 9.256, 7.981], [3.905, 3.653, 10.681], [1.894, 9.844, 11.042], [8.359, 1.844, 9.981], [7.784, 0.582, 7.459], [1.443, 4.853, 6.069], [3.001, 4.612, 5.559], [4.471, 1.985, 12.954], [8.394, 4.509, 5.055], [8.338, 4.94, 8.304], [3.43, 1.327, 7.254], [1.965, 6.646, 8.539], [0.536, 7.417, 8.596], [7.042, 8.882, 11.235], [4.382, 4.26, 7.857], [9.367, 4.217, 9.291], [0.031, 8.687, 7.726], [7.431, 8.528, 7.302], [2.449, 9.718, 9.525], [3.112, 10.309, 12.055], [3.732, 7.475, 16.118], [0.649, 3.451, 5.976], [0.347, 5.81, 5.266], [7.126, 9.469, 9.726], [4.195, 2.248, 6.166], [9.213, 5.822, 5.581], [9.158, 5.789, 7.208], [6.83, 2.116, 10.533], [9.852, 1.128, 5.733], [5.424, 8.41, 11.654], [0.654, 1.951, 11.93], [8.248, 0.815, 5.905], [3.086, 7.684, 7.92], [8.273, 8.459, 5.886], [10.147, 2.132, 8.009], [2.025, 6.863, 11.452], [4.524, 3.277, 9.195], [3.798, 1.894, 8.726], [10.056, 9.0, 16.512], [7.117, 9.968, 12.405], [5.8, 5.897, 11.326], [8.913, 0.795, 19.512], [4.989, 9.632, 20.213], [7.737, 5.516, 16.562], [3.715, 2.489, 21.411], [5.188, 5.952, 19.901], [3.617, 2.049, 15.49], [9.196, 7.611, 19.088], [10.098, 1.389, 15.212], [9.626, 7.445, 16.288], [6.492, 7.663, 15.767], [4.298, 10.03, 14.314], [2.609, 7.515, 21.157], [6.085, 0.552, 16.036], [0.821, 4.165, 19.718], [5.082, 2.419, 19.87], [7.543, 0.752, 21.049], [0.151, 6.161, 19.7], [5.293, 6.542, 13.849], [1.636, 0.704, 15.738], [3.213, 5.824, 14.792], [2.369, 4.168, 21.02], [3.17, 9.47, 21.606], [8.752, 3.55, 19.236], [6.861, 6.62, 18.88], [-0.25, 2.363, 19.978], [2.846, 1.166, 17.301], [5.788, 7.9, 20.702], [6.637, 5.74, 21.398], [3.575, 4.072, 19.375], [6.103, 4.138, 19.494], [1.412, 2.282, 18.139], [8.503, 9.273, 21.011], [0.914, 8.11, 20.248], [0.042, 5.635, 15.532], [10.199, 5.09, 17.63], [7.331, 0.626, 17.533], [8.674, 3.723, 17.16], [7.764, 7.374, 20.572], [6.314, 9.143, 17.901], [8.911, 2.422, 21.53], [9.93, 3.508, 15.593], [1.238, 2.498, 21.583], [1.339, 5.923, 21.462], [0.893, 0.506, 20.042], [10.057, 3.142, 12.563], [7.72, 7.519, 17.33], [2.207, 2.471, 12.326], [1.956, 4.65, 15.917], [10.0, 9.602, 19.449], [3.642, 7.542, 19.499], [0.752, 9.127, 17.636], [8.135, 3.336, 13.434], [5.926, 10.309, 21.788], [5.356, 2.892, 16.031], [9.923, 9.875, 15.232], [1.45, 6.76, 14.719], [3.617, 9.754, 17.352], [5.06, 9.161, 16.025], [5.178, 0.126, 12.374], [6.715, 3.922, 14.739], [7.675, 4.066, 20.896], [6.891, 2.668, 17.363], [6.206, 0.691, 19.484], [1.777, 6.274, 18.388], [9.1, 1.574, 17.044], [6.436, 2.504, 21.379], [9.067, 5.798, 20.908], [3.592, 0.693, 19.535], [3.794, 5.78, 21.42], [2.712, 0.968, 13.997], [2.468, 0.888, 21.181], [9.33, 5.338, 13.954], [4.746, 4.873, 16.051], [1.395, 8.342, 11.439], [1.071, 5.748, 12.035], [1.893, 4.283, 17.86], [4.456, 2.325, 17.794], [2.569, 7.952, 17.65], [6.296, 5.737, 15.293], [6.957, 2.688, 12.029], [3.385, 6.937, 12.362], [10.015, 5.026, 12.265]]}, "run_times": ["melt and quench of 2 cells with the learned potential PET-MAD, 64 runs (154 atoms): 1,962 to 5,348 s each on 4 vCPUs (AMD EPYC, Intel Xeon).", "r²SCAN relaxation, 128 runs (154 atoms): 89 to 797 s each on 16 vCPUs (AMD EPYC, Intel Xeon).", "HSE06 single point, 4 runs (154 atoms): 390 to 873 s each on 16 vCPUs (AMD EPYC, Intel Xeon)."]}